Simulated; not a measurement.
{"formula": "CaMnSb2", "space_group": "P4/nmm", "property": "altermagnetism and spin splitting", "method": {"name": "r²SCAN+rVV10", "program": "dft", "known_error": "Its classing of a given order agreed with a second analysis for all 137 antiferromagnets in our tests, so it is as sure as the calculated order and structure."}, "notes": ["In the calculated order, spins are opposed in all of the Mn–Mn pairs at 3.05 Å and in none at 4.32 Å. The real crystal's pattern can be another.", "The values leave out spin–orbit coupling.", "The remaining notes are on the crystal's structure and ground state.", "r²SCAN+rVV10 can give a metal moments that are too large, or that the real one lacks, and can choose the wrong order."], "values": {"is_altermagnet": false, "largest_spin_moment_within_a_sphere_μB": 4.08}, "structure": {"origin_choice": 2, "cell": {"a": 4.317, "c": 10.989}, "sites": [["Ca", "2c", 0.25, 0.25, 0.2741], ["Mn", "2a", 0.75, 0.25, 0], ["Sb", "2b", 0.75, 0.25, 0.5], ["Sb", "2c", 0.25, 0.25, 0.8457]], "relaxed_in": "r²SCAN+rVV10", "starting_structure": "a calculated one from the Materials Project"}, "ground_state": {"method": "r²SCAN+rVV10", "program": "dft", "energy_above_hull_meV_per_atom": 0, "magnetic_order": "antiferromagnetic"}, "notes_on_the_results": {"notes": ["It isn't an altermagnet, since an inversion takes one spin's atoms to the other's, which makes the two spins' bands the same at every k-point. None of the orders that were searched is one."]}}